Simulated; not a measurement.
{"material": "amorphous Si oxynitride with 67% N", "nominal_atomic_percent": {"N": 40.18, "O": 19.79, "Si": 40.03}, "how_its_cells_were_made": "The learned potential PET-MAD-S 1.6 cooled 6 melts of about 100 atoms (starting temperature 3700 to 4400 K) at 82 to 96 K/ps, with its pressure corrected to DFT's, to 45% of their starting temperature, and then to 300 K in a few ps. VASP, in r²SCAN+rVV10 without spin, then relaxed each glass's atoms and volume at 0 K. Springs kept the hot anions from pairing. So fast a quench leaves more disorder than a real glass has, and the composition may really crystallise or unmix.", "cells": 6, "density": {"method": "The volume that VASP's r²SCAN+rVV10 gave after the learned potential's quench.", "known_error": "It was 4% from the measured density (root mean square) in 45 oxide glasses and dense films.", "g_per_cm3": 2.83}, "thermal_conductivity": {"method": "Calculated by the harmonic theory of Allen and Feldman, in r²SCAN+rVV10 without spin, by our plane-wave PAW DFT code. That relaxed each cell's atoms again at its volume, to 0.003 eV/Å, and found its force constants by perturbation theory, at 500 eV and Γ. They were interpolated to 4×4×4 wavevectors, with the long-ranged forces of the Born charges. A mode's diffusivity sums its couplings to the others by the heat flux, and we gave that sum's delta function a Gaussian's standard deviation of 1.7 to 1.8 meV, which is four spacings of the lower half of the modes. The modes have Bose–Einstein statistics, and the structure is frozen at every temperature. Anharmonicity, the long free paths of sound waves, any electrons' heat and a film's interfaces are left out.", "known_error": "It usually reads low, and it failed its check on films. For about 55 bulk oxide glasses at room temperature, it gave a median 0.8 of the measured value, and 0.65 to 1.1 for eight in ten. About a quarter of those were measured as diffusivities, which we multiplied by our own heat capacities. For 19 oxide and nitride films the median was 0.8 too, but that range was 0.5 to 1.6, and it predicted the changes between one laboratory's films no better than assuming none. In–Zn and In–Ga–Zn oxides read 0.45 to 0.75, and no oxide of Hf or Zr could be checked. Other temperatures are nearly unchecked, and the cold values can be much lower still, as Si₃N₄'s was at 100 K.", "numerical_tests": "In tests on three to fourteen oxide cells each, other k-points, a higher cutoff or HSE06 moved the value at 300 K by under 2%. Twice the atoms moved Al₂O₃'s by 2%, and SiO₂'s by −1 ± 8%. VASP's force constants, with our own sum, agreed within 3% in two cells.", "cautions": ["Some of these results are doubtful; see the notes after them."], "at_300_k_w_per_m_k": 1.24, "its_standard_error_over_the_cells": 0.04, "by_cell_at_300_k_w_per_m_k": {"1": 1.33, "2": 1.29, "3": 1.23, "4": 1.26, "5": 1.03, "6": 1.3}, "thermal_diffusivity_at_300_k_mm2_per_s": 0.629, "by_temperature_w_per_m_k": {"100 K": 0.461, "150 K": 0.738, "200 K": 0.953, "250 K": 1.12, "300 K": 1.24, "400 K": 1.41, "500 K": 1.51, "600 K": 1.58}, "notes_on_the_results": {"cautions": ["In cell 3, some interpolated modes away from Γ are imaginary, and are left out.", "In every cell, halving or doubling the Gaussian changes the value at 100 K by 10 to 24%."]}}, "minimum_thermal_conductivity": {"method": "Cahill and Pohl's formula, for comparison, with the speeds of sound from Voigt's averages of VASP's r²SCAN+rVV10 elastic constants. For those a learned potential proposed how the ions follow a strain.", "known_error": "For about 75 oxides and nitrides, the value at 300 K was a median 1.0 times the measured one, and 0.7 to 1.6 for eight in ten. Such cells' Young's moduli average about a fifth under the measured ones, so the speeds are probably a tenth low.", "longitudinal_and_transverse_speeds_km_per_s": [9.0, 5.25], "at_300_k_w_per_m_k": 1.5, "at_high_temperature_w_per_m_k": 2.1}, "thermodynamics": {"method": "Our harmonic sums over the same r²SCAN+rVV10 modes of our DFT code, at constant volume.", "known_error": "They weren't checked against measurements. They leave out anharmonicity, expansion, the glass transition and the configurational entropy.", "heat_capacity_j_per_g_k": {"100 K": 0.18, "150 K": 0.331, "200 K": 0.47, "250 K": 0.592, "300 K": 0.695, "400 K": 0.853, "500 K": 0.958, "600 K": 1.03}, "vibrational_entropy_at_300_k_j_per_k_and_mole_of_atoms": 10.8, "zero_point_energy_mev_per_atom": 110.0}, "vibrations": {"method": "Our sums over the same harmonic r²SCAN+rVV10 modes and Allen–Feldman diffusivities of our DFT code, with the cells pooled. A participation ratio is 1 where all atoms share a mode's energy equally.", "known_error": "They weren't checked against measurements. In four cells of various glasses, VASP's wavenumbers agreed within about 5 cm⁻¹ (root mean square). So small a cell describes the lowest band poorly, and overstates a localised mode's participation ratio.", "columns": ["per cent of the modes", "their mean diffusivity in mm²/s", "per cent of the conductivity at 300 K", "their mean participation ratio at Γ", "per cent of the infrared intensity at Γ, by the Born charges of every cell"], "by_wavenumber_per_cm": {"0 to 100": [1.4, 2.075, 8.0, 0.18, 0.1], "100 to 200": [8.1, 0.91, 20.1, 0.46, 0.5], "200 to 300": [11.8, 0.738, 22.0, 0.48, 1.2], "300 to 400": [13.3, 0.676, 20.3, 0.5, 2.7], "400 to 500": [12.1, 0.541, 12.9, 0.47, 6.5], "500 to 600": [7.5, 0.492, 6.1, 0.45, 4.7], "600 to 700": [7.9, 0.407, 4.3, 0.38, 5.7], "700 to 800": [8.8, 0.246, 2.3, 0.31, 12.7], "800 to 900": [8.5, 0.224, 1.6, 0.25, 23.3], "900 to 1000": [7.8, 0.227, 1.1, 0.22, 22.2], "1000 to 1100": [6.9, 0.269, 0.9, 0.2, 13.2], "1100 to 1200": [4.6, 0.235, 0.4, 0.12, 4.9], "1200 to 1300": [1.1, 0.077, 0.0, 0.03, 1.6], "1300 to 1400": [0.2, 0.107, 0.0, 0.02, 0.5], "1400 to 1500": [0.1, 0.022, 0.0, 0.02, 0.2]}}, "dielectric_response": {"method": "Perturbation theory in r²SCAN+rVV10 by our DFT code, on a shifted 2×2×2 mesh, with the ions' part from the harmonic modes at Γ. One soft mode can dominate that part in a cell, so these are medians over every cell.", "known_error": "These weren't themselves checked against measurements. In 356 oxide cells both constants were a median 2% above those of a method in VASP, whose static constant erred by about 25% against measured oxides. That one was 1.6 to 1.8 times too high for five of nine films with much La or Zr, and only 0.4 to 0.6 of the four highest measured constants, those of Nb₂O₅, SrTa₂O₆, LaLuO₃ and a bismuth borate.", "electronic_dielectric_constant": 3.47, "static_dielectric_constant": 7.12, "mean_born_charges_e": {"N": -2.28, "O": -1.93, "Si": 3.25}}, "run_times": ["r²SCAN+rVV10 relaxation, perturbation theory with a field and Allen–Feldman sums in our DFT code, 6 runs (100 to 102 atoms): 253 to 370 s each on 16 vCPUs (AMD EPYC)."]}